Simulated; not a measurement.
{"formula": "SrAlF5", "space_group": "P2_1/c", "property": "relaxed structure and formation energy", "method": {"name": "r²SCAN", "program": "dft", "known_error": "On oxides and halides in our tests, it missed measured formation enthalpies by 0.07 eV per atom and volumes by 1% on average. Its competing phases and elements may have used any of our builds. Put on one zero, their energies agreed within 0.13 meV per atom in nine of ten, but about one magnetic run in fifty ended in another state."}, "notes": ["A learned potential took the relaxation's first steps, and DFT finished it. No distortion of lower symmetry was looked for, except any that an order of spins or orbitals brings, so the crystal may be unstable against one.", "The hull is built from a list of measured and predicted phases of these elements, in the same method. Most of those were relaxed by a learned potential and then loosely by DFT, which in a few left the potential's cell as it was.", "A label such as Sr1 counts that element's sites, in the structure's order.", "The formation energy is relative to fcc Sr (ferromagnetic in r²SCAN, unlike the real metal; the moments lower that metal by about 8 meV per Sr atom), fcc Al and F₂ molecules.", "The gap of a halide in r²SCAN is typically 25 to 35% too narrow, by our tests."], "values": {"formation_energy_eV_per_atom": -4.056, "energy_above_hull_meV_per_atom": 0, "cohesive_energy_eV_per_atom": 5.45, "band_gap_eV": 8.43, "gap_is_direct": false, "least_direct_gap_eV": 8.45, "density_g_per_cm3": 3.93, "volume_Å3_per_atom": 12.64, "magnetic_order": "none", "dimensions_of_bonding": 3, "is_polar": false, "nearest_neighbours_Å": {"Al–F": 1.77, "Sr–F": 2.49}, "neighbours": {"Sr1 and Sr2": "9 F at 2.49 to 2.71 Å [more F from 3.06 Å]", "Al1 and Al2": "6 F at 1.77 to 1.89 Å [AlF₆ octahedron, angles 83 to 99°]", "F1, F2, F4, F5, F6, F8 and F10": "1 Al at 1.77 to 1.81 Å and 2 Sr at 2.49 to 2.71 Å", "F3": "1 Al at 1.83 Å and 3 Sr (1 at 2.57, 1 at 2.61 and 1 at 2.71 Å)", "F7": "2 Al at 1.83 and 1.89 Å (148° apart)", "F9": "2 Al at 1.82 and 1.87 Å (140° apart) and 1 Sr at 2.66 Å"}, "shortest_distances_of_other_pairs_Å": {"Sr–Al": 3.28, "Al–Al": 3.46}, "lowest_mixture_of_other_formulas": [{"formula": "Sr5Al2F16", "space_group": "Ccce", "share_of_atoms": 0.657, "formation_energy_eV_per_atom": -4.128, "structure_is_from": "the Materials Project"}, {"formula": "AlF3", "space_group": "R-3c", "share_of_atoms": 0.343, "formation_energy_eV_per_atom": -3.87, "structure_is_from": "the Materials Project"}], "energy_above_that_mixture_meV_per_atom": -16}, "measured": ["Measured at 295 K: a = 8.957 Å, b = 7.461 Å, c = 13.463 Å and β = 127.42° (Weil et al., Solid State Sciences, 2001; COD 1545625). The relaxed volume is 0.9% smaller. In the measured cell, the relaxed fractional coordinates put every atom within 0.06 Å of its measured place.", "Measured: volume 12.76 Å³/atom (295 K, diffraction)."], "structure": {"cell": {"a": 8.93, "b": 7.446, "c": 13.425, "beta": 127.51}, "sites": [["Sr", "4e", 0.1752, 0.2183, 0.3595], ["Sr", "4e", 0.2642, 0.7202, 0.5395], ["Al", "4e", 0.2961, 0.206, 0.6641], ["Al", "4e", 0.3052, 0.6962, 0.3133], ["F", "4e", 0.0747, 0.2142, 0.6367], ["F", "4e", 0.1179, 0.7303, 0.1507], ["F", "4e", 0.1517, 0.5616, 0.3314], ["F", "4e", 0.2226, 0.611, 0.8489], ["F", "4e", 0.2295, 0.0511, 0.5428], ["F", "4e", 0.2392, 0.1111, 0.0604], ["F", "4e", 0.3704, 0.0122, 0.7757], ["F", "4e", 0.3978, 0.1628, 0.3023], ["F", "4e", 0.458, 0.6901, 0.7865], ["F", "4e", 0.4906, 0.6811, 0.4766]], "relaxed_in": "r²SCAN", "before_relaxation": {"source": "a measured one from the Crystallography Open Database", "space_group": "P2_1/c", "cell": {"a": 8.957, "b": 7.461, "c": 13.463, "beta": 127.42}, "sites": [["Sr", "4e", 0.1778, 0.2211, 0.3608], ["Sr", "4e", 0.2567, 0.7203, 0.5378], ["Al", "4e", 0.2997, 0.2039, 0.6646], ["Al", "4e", 0.3039, 0.6978, 0.3132], ["F", "4e", 0.0799, 0.2174, 0.6387], ["F", "4e", 0.1144, 0.7313, 0.1518], ["F", "4e", 0.1511, 0.5639, 0.332], ["F", "4e", 0.2221, 0.6088, 0.8489], ["F", "4e", 0.2279, 0.0509, 0.5427], ["F", "4e", 0.2425, 0.1115, 0.0627], ["F", "4e", 0.3667, 0.0098, 0.7746], ["F", "4e", 0.4015, 0.1644, 0.3034], ["F", "4e", 0.4552, 0.6848, 0.7857], ["F", "4e", 0.4861, 0.6818, 0.4759]]}}, "notes_on_the_results": {"notes": ["Through its 9 F, Sr1 shares edges with 4 Sr and 3 Al, and corners with 3 Sr and 3 Al. Through its 9 F, Sr2 shares a face with 1 Al, edges with 4 Sr and 2 Al, and corners with 1 Sr and 3 Al. Through its 6 F, Al1 shares edges with 3 Sr, and corners with 3 Sr and 2 Al (Al–F–Al 140 to 148°). Through its 6 F, Al2 shares a face with 1 Sr, edges with 2 Sr, and corners with 3 Sr and 2 Al (Al–F–Al 140 to 148°).", "Another structure of this formula, one from the Materials Project in space group I4/m, lies 10 meV per atom above the crystal.", "The relaxed crystal is itself among the listed phases, one from the Materials Project, and the Materials Project or the COD lists a sample in its space group.", "No moments survive from a start with parallel spins.", "The band gap is indirect, from the zone-boundary point k = (0.5, 0, 0) to Γ. The least direct gap lies at Γ. Here k is in the reciprocal axes of the conventional cell."]}, "run_times": {"relaxation_and_ground_state": ["The learned potential PET-MAD, first guess at the structure, which DFT may not use (56 atoms): 15 s on 4 vCPUs (Intel Xeon).", "r²SCAN single point, 2 runs (56 atoms): 19 s (18 k-points, spin-polarised) and 29 s (60 k-points) on 16 vCPUs (AMD EPYC).", "r²SCAN relaxation (56 atoms, 18 k-points, 5 steps): 23 s on 16 vCPUs (AMD EPYC).", "r²SCAN single point with band energies, 2 runs (56 atoms, 18 k-points): 23 s (bands at 20 k-points) and 43 s (bands at 59 k-points) on 16 vCPUs (AMD EPYC).", "Together these used 38 vCPU-minutes."]}}